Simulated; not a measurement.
{"material": "amorphous SiO₂/largely crystalline HfO₂ with an oxide layer of 50% La and 50% Sr", "family": "dipole layers between amorphous silica and largely crystalline hafnia", "design": {"dopant": "La", "codopant": "Sr", "share": 50}, "added_cations_1e14_per_cm2": {"La": 3.63, "Sr": 3.63}, "method": "Learned potentials made this structure. NEP89 quenched the two films, and PET-MAD relaxed them, and then, with every mass set to 25 u, melted the middle of the stack at 5000 K, held it at 3200 K for 4.5 ps, cooled it to 1400 K in 9 ps and then to 100 K, and relaxed it. r²SCAN at 500 eV (PAW, Γ point, dipole correction) then relaxed it for up to 12 steps, towards 0.12 eV/Å. Atoms tagged 0 stayed where the potentials put them, and those tagged 2 moved as one body. The undoped stacks' and crystalline oxides' values were calculated beforehand in the DFT code, with the same PAW files. A threshold shift is the vacuum step of a blank, which is the same stack with a layer of HfO₂, less this stack's.", "check_against_measurements": "This method missed its check: for six elements, differences between mean shifts were 0.32 V off, where 0.25 was allowed and predicting no change gives 0.44. That supports a large change's direction, and not its size. The other quantities are unchecked. Measured with Sr alone, in other stacks: the most negative of five caps of unknown dose (Kirsch et al., Applied Physics Letters, 2008), whose shifts were 0.25 to 0.6 V in size (Sivasubramani et al., VLSI Symposium 2007).", "limits": "There is no silicon channel, gate metal or fixed charge, and the layer was put at the interface by hand. The potentials have no explicit long-range electrostatics. PET-MAD's energies favour large dipoles more than r²SCAN's do, so it probably exaggerates differences between layers. The slab's free faces can set its gap. The melt's height is fixed by an assumed volume for each oxide, which the added thickness mostly repeats.", "note": "This is one small glass. Its step scatters from glass to glass by 0.6 to 1.2 V, depending on the layer, so only the mean of many is a prediction. A state's shares are as the DFT code divides it among the atoms, and another division would give other shares.", "zero_of_the_shifts": "The blank only adds HfO₂ to HfO₂, which should shift nothing, yet its vacuum step lies 0.26 ± 0.05 V from that of the stack with no layer, for an unknown cause. So the zero of these shifts is unsure by about that much, and those from the blank were mostly more negative than the measured ones.", "threshold_shift_of_all_cells_V": {"mean": -0.976, "standard_error": 0.083, "cells": 127, "mean_from_the_stack_with_no_layer": -0.716}, "r2SCAN": {"vacuum_step_hafnia_less_silica_eV": 0.265, "slab_gap_eV": 3.852, "highest_filled_state_shares": {"O": 0.94, "Si": 0.0, "Hf": 0.03, "Sr": 0.0, "La": 0.02}, "lowest_empty_state_shares": {"O": 0.75, "Si": 0.21, "Hf": 0.0, "Sr": 0.03, "La": 0.01}, "threshold_shift_V": -2.042, "largest_force_left_eV_per_angstrom": 0.058, "dopants": {"La": {"effective_coordination_number": 5.69, "oxygen_bond_angstrom": 2.42, "share_of_its_oxygens_on_Si": 0.45, "share_of_its_oxygens_on_Hf": 0.64}, "Sr": {"effective_coordination_number": 6.29, "oxygen_bond_angstrom": 2.625, "share_of_its_oxygens_on_Si": 0.67, "share_of_its_oxygens_on_Hf": 0.33}}, "Si_O_Si_bridges": 41, "oxygens_on_one_Si": 14, "O_O_bonds": 0}, "structure_from_the_learned_potentials": {"cell_angstrom": [10.5, 10.5, 30.0], "elements": "O O Si O Si Si Si O O O O Si O O O O O O O Si O Si O Si O Si Si O O Si O Si O O O O O Si O O Si O Si Si O O Si O O O O Si Si O O O Si O Si O O O O O O O O Si O Si Si O O O O O Hf O O Hf Hf Hf O O Hf O O O O O Hf O O Hf Hf Hf Hf O O O O O Hf O Hf O O O Hf O O O O O O O Hf Hf Hf Hf Hf O Hf Hf O O O O O O Hf O O Hf O O O Hf O O Hf O O O Sr O Sr La La O O O O O O La La O O Sr Sr O", "tags": "101011100100100101101010100100100100001110111010000001001110011101100010112121111111211222211212121111211221211222221111112121111111211112211111111111111111111111", "positions_angstrom": [[3.77, 1.201, 10.203], [4.858, 1.587, 7.865], [4.983, 6.894, 9.742], [4.294, 5.002, 6.943], [8.996, 0.079, 13.493], [3.856, 1.272, 11.949], [1.243, 1.104, 13.167], [9.667, 4.363, 6.347], [8.791, 8.791, 8.491], [9.683, 2.915, 10.509], [9.619, 6.216, 8.011], [8.195, 3.984, 6.968], [4.432, 6.14, 11.111], [8.882, 0.385, 5.396], [7.023, 5.058, 6.612], [8.637, 1.212, 12.344], [2.601, 3.229, 6.132], [2.688, 0.451, 12.78], [7.068, 3.238, 10.892], [2.325, 1.642, 6.232], [8.046, 3.07, 15.189], [7.65, 1.052, 6.242], [5.271, 0.665, 12.388], [9.894, 7.629, 8.747], [3.616, 8.102, 12.816], [5.708, 5.776, 7.2], [1.197, 8.036, 6.471], [9.556, 6.557, 12.799], [0.794, 8.129, 8.069], [0.125, 5.529, 6.917], [5.494, 8.194, 10.654], [8.999, 10.402, 8.496], [2.305, 1.253, 7.835], [2.991, 9.019, 15.305], [0.942, 1.291, 5.49], [7.701, 0.554, 7.794], [5.988, 5.991, 8.788], [3.509, 1.893, 8.742], [9.132, 9.15, 12.687], [6.104, 7.151, 13.048], [9.91, 7.966, 13.523], [0.524, 9.231, 5.619], [4.902, 7.471, 12.066], [2.555, 8.035, 14.103], [7.876, 0.019, 14.604], [8.339, 3.732, 8.565], [5.44, 4.953, 15.948], [3.242, 3.494, 8.752], [4.696, 9.592, 7.308], [5.389, 7.23, 6.538], [7.774, 2.646, 6.189], [4.857, 0.524, 6.607], [4.173, 8.086, 7.216], [8.755, 5.25, 10.83], [3.883, 7.493, 8.71], [3.593, 0.827, 5.623], [8.36, 3.817, 10.18], [0.661, 1.177, 11.626], [10.133, 6.034, 11.333], [1.544, 5.079, 7.577], [6.196, 0.616, 5.709], [0.062, 0.294, 13.993], [1.01, 8.271, 13.579], [10.154, 7.34, 10.314], [0.556, 6.672, 5.851], [9.073, 0.425, 10.002], [9.116, 7.927, 14.931], [10.387, 0.167, 5.976], [2.803, 8.039, 6.355], [2.924, 4.26, 7.347], [9.691, 1.462, 11.121], [10.269, 0.291, 7.586], [5.015, 2.744, 21.262], [8.459, 0.941, 21.797], [6.074, 4.546, 22.78], [1.438, 2.451, 14.003], [1.799, 6.292, 23.757], [5.042, 6.405, 21.163], [2.084, 9.723, 18.08], [1.315, 6.363, 20.162], [8.833, 2.612, 16.889], [3.726, 10.042, 16.95], [8.266, 4.303, 17.915], [8.463, 8.12, 21.783], [9.484, 1.043, 23.535], [7.595, 2.769, 20.228], [7.451, 9.78, 20.059], [6.072, 1.045, 22.787], [8.27, 2.793, 23.881], [3.128, 8.044, 23.718], [6.962, 6.298, 22.162], [3.856, 4.669, 19.814], [2.279, 6.236, 18.421], [1.799, 9.789, 23.76], [4.061, 8.102, 21.91], [6.962, 2.794, 22.162], [1.381, 2.654, 20.028], [8.268, 6.288, 23.877], [7.629, 6.287, 20.203], [2.183, 2.905, 18.224], [0.422, 0.973, 20.582], [9.913, 6.302, 19.059], [9.486, 4.544, 23.522], [4.322, 5.786, 16.938], [6.57, 9.731, 18.159], [3.124, 1.041, 23.708], [0.047, 2.786, 22.819], [6.734, 6.002, 15.779], [6.962, 9.795, 22.165], [8.46, 4.535, 21.829], [2.531, 6.171, 21.884], [8.267, 9.789, 23.888], [0.046, 6.291, 22.821], [0.046, 9.789, 22.83], [6.071, 8.045, 22.789], [0.759, 4.539, 24.595], [4.099, 4.538, 21.856], [4.011, 1.017, 21.853], [4.248, 6.572, 18.943], [8.945, 4.48, 19.793], [1.662, 2.602, 16.228], [5.126, 4.514, 14.395], [9.484, 8.044, 23.531], [8.931, 8.005, 19.73], [3.126, 4.545, 23.707], [3.087, 7.88, 20.079], [2.919, 1.106, 20.116], [2.531, 9.74, 21.888], [10.48, 1.534, 16.503], [3.323, 1.316, 16.27], [2.01, 5.743, 16.455], [5.004, 9.802, 21.348], [0.759, 1.044, 24.604], [8.941, 1.012, 19.782], [9.917, 2.678, 19.064], [0.382, 4.356, 16.522], [0.617, 7.129, 16.448], [1.798, 2.79, 23.755], [0.758, 8.038, 24.602], [8.099, 8.289, 17.79], [1.493, 9.825, 19.978], [0.535, 4.502, 20.466], [9.953, 9.79, 19.084], [2.53, 2.949, 21.853], [6.446, 0.928, 10.418], [5.221, 8.198, 18.278], [5.907, 1.752, 14.864], [6.763, 8.304, 14.963], [4.593, 2.692, 18.595], [3.788, 2.834, 12.214], [4.966, 0.422, 18.428], [7.907, 1.011, 17.88], [2.61, 6.502, 14.599], [5.66, 3.546, 16.767], [5.72, 9.897, 16.201], [2.714, 4.498, 13.16], [9.111, 6.081, 16.662], [0.447, 8.093, 20.553], [2.733, 4.099, 15.507], [10.473, 9.53, 16.612], [7.168, 4.789, 13.164], [0.974, 5.26, 11.591]]}, "structure_after_r2SCAN": {"cell_angstrom": [10.5, 10.5, 30.0], "elements": "O O Si O Si Si Si O O O O Si O O O O O O O Si O Si O Si O Si Si O O Si O Si O O O O O Si O O Si O Si Si O O Si O O O O Si Si O O O Si O Si O O O O O O O O Si O Si Si O O O O O Hf O O Hf Hf Hf O O Hf O O O O O Hf O O Hf Hf Hf Hf O O O O O Hf O Hf O O O Hf O O O O O O O Hf Hf Hf Hf Hf O Hf Hf O O O O O O Hf O O Hf O O O Hf O O Hf O O O Sr O Sr La La O O O O O O La La O O Sr Sr O", "tags": "101011100100100101101010100100100100001110111010000001001110011101100010112121111111211222211212121111211221211222221111112121111111211112211111111111111111111111", "positions_angstrom": [[3.752, 1.262, 10.215], [4.858, 1.587, 7.865], [5.022, 6.938, 9.723], [4.294, 5.002, 6.943], [9.005, 0.231, 13.392], [3.926, 1.191, 11.952], [1.251, 1.227, 13.056], [9.667, 4.363, 6.347], [8.791, 8.791, 8.491], [9.749, 2.995, 10.43], [9.619, 6.216, 8.011], [8.195, 3.984, 6.968], [4.499, 6.268, 11.131], [8.882, 0.385, 5.396], [7.023, 5.058, 6.612], [8.676, 1.385, 12.266], [2.601, 3.229, 6.132], [2.678, 0.504, 12.76], [7.106, 3.342, 10.89], [2.325, 1.642, 6.232], [7.921, 3.3, 14.845], [7.65, 1.052, 6.242], [5.281, 0.399, 12.246], [9.894, 7.629, 8.747], [3.622, 8.381, 12.555], [5.708, 5.776, 7.2], [1.197, 8.036, 6.471], [9.601, 6.69, 12.742], [0.794, 8.129, 8.069], [0.125, 5.529, 6.917], [5.586, 8.278, 10.508], [8.999, 10.402, 8.496], [2.305, 1.253, 7.835], [3.003, 9.213, 15.064], [0.942, 1.291, 5.49], [7.701, 0.554, 7.794], [5.988, 5.991, 8.788], [3.509, 1.893, 8.742], [9.158, 9.347, 12.501], [6.131, 7.424, 12.985], [9.93, 8.166, 13.353], [0.524, 9.231, 5.619], [4.959, 7.708, 11.972], [2.569, 8.256, 13.841], [7.911, 0.203, 14.522], [8.339, 3.732, 8.565], [5.504, 5.153, 15.782], [3.242, 3.494, 8.752], [4.696, 9.592, 7.308], [5.389, 7.23, 6.538], [7.774, 2.646, 6.189], [4.857, 0.524, 6.607], [4.173, 8.086, 7.216], [8.821, 5.321, 10.8], [3.883, 7.493, 8.71], [3.593, 0.827, 5.623], [8.406, 3.888, 10.176], [0.712, 1.21, 11.5], [10.198, 6.102, 11.315], [1.544, 5.079, 7.577], [6.196, 0.616, 5.709], [0.075, 0.44, 13.908], [1.03, 8.462, 13.302], [10.196, 7.4, 10.299], [0.556, 6.672, 5.851], [9.082, 0.488, 9.967], [9.113, 8.209, 14.742], [10.387, 0.167, 5.976], [2.803, 8.039, 6.355], [2.924, 4.26, 7.347], [9.735, 1.544, 11.046], [10.269, 0.291, 7.586], [4.9, 3.054, 20.977], [8.328, 1.263, 21.526], [5.954, 4.859, 22.502], [1.416, 2.642, 13.768], [1.68, 6.605, 23.478], [4.945, 6.712, 20.861], [1.953, 10.048, 17.814], [1.249, 6.68, 19.852], [8.56, 2.867, 16.607], [3.61, 10.327, 16.692], [8.27, 4.605, 17.61], [8.347, 8.427, 21.504], [9.365, 1.356, 23.256], [7.481, 3.096, 19.948], [7.343, 10.076, 19.807], [5.953, 1.358, 22.509], [8.151, 3.106, 23.603], [3.009, 8.357, 23.44], [6.842, 6.611, 21.883], [3.675, 4.964, 19.567], [2.249, 6.571, 18.117], [1.68, 10.102, 23.482], [3.944, 8.414, 21.642], [6.843, 3.107, 21.884], [1.255, 2.966, 19.782], [8.149, 6.601, 23.599], [7.53, 6.595, 19.916], [2.037, 3.2, 17.963], [0.311, 1.279, 20.362], [9.837, 6.63, 18.772], [9.366, 4.857, 23.243], [4.375, 5.97, 16.742], [6.443, 10.073, 17.937], [3.005, 1.354, 23.429], [-0.072, 3.098, 22.54], [6.795, 6.184, 15.585], [6.843, 10.108, 21.887], [8.343, 4.849, 21.549], [2.429, 6.505, 21.609], [8.148, 10.102, 23.609], [-0.073, 6.604, 22.543], [-0.073, 10.102, 22.552], [5.952, 8.358, 22.51], [0.64, 4.852, 24.316], [3.976, 4.843, 21.587], [3.896, 1.328, 21.583], [4.196, 6.879, 18.708], [8.86, 4.792, 19.522], [1.526, 2.922, 15.984], [5.157, 4.728, 14.233], [9.365, 8.357, 23.252], [8.828, 8.318, 19.462], [3.007, 4.858, 23.428], [3.007, 8.196, 19.795], [2.799, 1.429, 19.845], [2.425, 10.048, 21.613], [10.285, 1.934, 16.256], [3.179, 1.588, 16.015], [2.06, 6.054, 16.156], [4.891, 10.114, 21.069], [0.639, 1.357, 24.325], [8.845, 1.33, 19.542], [9.816, 2.979, 18.849], [0.445, 4.756, 16.194], [0.719, 7.479, 16.098], [1.679, 3.104, 23.476], [0.638, 8.351, 24.324], [7.999, 8.622, 17.508], [1.381, 10.144, 19.715], [0.435, 4.837, 20.189], [9.851, 10.114, 18.84], [2.417, 3.257, 21.588], [6.5, 1.051, 10.404], [5.125, 8.481, 17.955], [5.711, 2.03, 14.574], [6.716, 8.555, 14.937], [4.425, 2.983, 18.335], [4.111, 2.706, 12.407], [4.816, 0.701, 18.197], [7.756, 1.284, 17.658], [2.711, 6.707, 14.279], [5.744, 3.732, 16.579], [5.622, 10.261, 15.963], [2.916, 4.595, 12.996], [9.206, 6.394, 16.416], [0.354, 8.394, 20.276], [2.764, 4.317, 15.278], [10.324, 9.88, 16.404], [7.267, 5.028, 13.12], [1.039, 5.326, 11.535]]}, "run_times": ["melt and quench of 2 cells with the learned potential PET-MAD, 64 runs (162 atoms): 2,197 to 5,242 s each on 4 vCPUs (AMD EPYC, Intel Xeon).", "r²SCAN relaxation, 128 runs (162 atoms): 117 to 1,333 s each on 16 vCPUs (AMD EPYC, Intel Xeon).", "HSE06 single point, 4 runs (162 atoms): 443 to 691 s each on 16 vCPUs (AMD EPYC)."]}